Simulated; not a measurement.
{"formula": "La2MgSnO6", "space_group": "R-3", "property": "band gap", "method": {"name": "HSE06, without phonons or spin–orbit coupling, but for the values that name the coupling", "program": "dft", "known_error": "In our tests on crystals other than halides to which it gave 4 to 6 eV, HSE06 missed 14 measured band gaps by 0.4 eV on average, nearly always too narrow, and 28 edges of absorption by as much, either way."}, "notes": ["The change that spin–orbit coupling makes to the gap is from HSE06 made self-consistent with it.", "Coordinates of k are in the reciprocal axes of the conventional cell."], "caution": "The crystal's structure or ground state is in some doubt; see the notes after the results.", "structure": {"cell": {"a": 5.707, "c": 13.712}, "sites": [["La", "6c", 0, 0, 0.2501], ["Mg", "3a", 0, 0, 0], ["Sn", "3b", 0, 0, 0.5], ["O", "18f", 0.0026, 0.419, 0.2504]], "relaxed_in": "r²SCAN", "starting_structure": "a calculated one from the Alexandria database"}, "values": {"band_gap_eV": 5.99, "gap_type": "indirect", "valence_top_at": "zone-boundary point k = (0.5, 0, 0.5)", "conduction_bottom_at": "Γ", "least_direct_gap_eV": 6.1, "least_direct_gap_at": "Γ", "band_gap_with_spin_orbit_eV": 5.99, "least_direct_gap_with_spin_orbit_eV": 6.09}, "ground_state": {"method": "r²SCAN", "program": "dft", "energy_above_hull_meV_per_atom": 15, "band_gap_eV": 4.99, "band_gap_with_spin_orbit_eV": 4.99, "magnetic_order": "none"}, "notes_on_the_results": {"notes": ["The remaining notes are on the crystal's structure and ground state.", "The crystal lies 15 meV per atom above another structure of this formula, one from the Materials Project in space group P2_1/c."]}, "run_times": {"this_property": ["HSE06 single point with band energies, 2 runs (10 atoms): 8 s (3×3×3 k-mesh, bands at 1 k-point) and 12 s (50 k-points, bands at 4 k-points) on 16 vCPUs (AMD EPYC).", "HSE06+SOC single point with band energies (10 atoms, 3×3×3 k-mesh, bands at 1 k-point): 32 s on 16 vCPUs (AMD EPYC).", "Together these used 14 vCPU-minutes."]}}